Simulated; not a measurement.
{"material": "amorphous SiO₂/largely crystalline HfO₂ with an oxide layer of 50% La and 50% Sc", "family": "dipole layers between amorphous silica and largely crystalline hafnia", "design": {"dopant": "La", "codopant": "Sc", "share": 50}, "added_cations_1e14_per_cm2": {"La": 3.63, "Sc": 3.63}, "method": "Learned potentials made this structure. NEP89 quenched the two films, and PET-MAD relaxed them, and then, with every mass set to 25 u, melted the middle of the stack at 5000 K, held it at 3200 K for 4.5 ps, cooled it to 1400 K in 9 ps and then to 100 K, and relaxed it. r²SCAN at 500 eV (PAW, Γ point, dipole correction) then relaxed it for up to 12 steps, towards 0.12 eV/Å. Atoms tagged 0 stayed where the potentials put them, and those tagged 2 moved as one body. The undoped stacks' and crystalline oxides' values were calculated beforehand in the DFT code, with the same PAW files. A threshold shift is the vacuum step of a blank, which is the same stack with a layer of HfO₂, less this stack's.", "check_against_measurements": "This method missed its check: for six elements, differences between mean shifts were 0.32 V off, where 0.25 was allowed and predicting no change gives 0.44. That supports a large change's direction, and not its size. The other quantities are unchecked. Measured with Sc alone, in other stacks: −0.05 V for a whole film of its oxide, with fixed charge taken out (Adachi et al., ECS Transactions 11(4), 157, 2007).", "limits": "There is no silicon channel, gate metal or fixed charge, and the layer was put at the interface by hand. The potentials have no explicit long-range electrostatics. PET-MAD's energies favour large dipoles more than r²SCAN's do, so it probably exaggerates differences between layers. The slab's free faces can set its gap. The melt's height is fixed by an assumed volume for each oxide, which the added thickness mostly repeats.", "note": "This is one small glass. Its step scatters from glass to glass by 0.6 to 1.2 V, depending on the layer, so only the mean of many is a prediction. A state's shares are as the DFT code divides it among the atoms, and another division would give other shares.", "zero_of_the_shifts": "The blank only adds HfO₂ to HfO₂, which should shift nothing, yet its vacuum step lies 0.26 ± 0.05 V from that of the stack with no layer, for an unknown cause. So the zero of these shifts is unsure by about that much, and those from the blank were mostly more negative than the measured ones.", "threshold_shift_of_all_cells_V": {"mean": -0.437, "standard_error": 0.065, "cells": 128, "mean_from_the_stack_with_no_layer": -0.172}, "r2SCAN": {"vacuum_step_hafnia_less_silica_eV": -0.478, "slab_gap_eV": 3.487, "highest_filled_state_shares": {"O": 0.94, "Si": 0.0, "Hf": 0.03, "La": 0.01, "Sc": 0.01}, "lowest_empty_state_shares": {"O": 0.05, "Si": 0.01, "Hf": 0.0, "La": 0.94, "Sc": 0.0}, "threshold_shift_V": -1.351, "largest_force_left_eV_per_angstrom": 0.081, "dopants": {"La": {"effective_coordination_number": 5.48, "oxygen_bond_angstrom": 2.465, "share_of_its_oxygens_on_Si": 0.5, "share_of_its_oxygens_on_Hf": 0.62}, "Sc": {"effective_coordination_number": 4.92, "oxygen_bond_angstrom": 2.066, "share_of_its_oxygens_on_Si": 0.25, "share_of_its_oxygens_on_Hf": 0.75}}, "Si_O_Si_bridges": 42, "oxygens_on_one_Si": 12, "O_O_bonds": 0}, "structure_from_the_learned_potentials": {"cell_angstrom": [10.5, 10.5, 29.0], "elements": "O O Si O O Si O O O O Si Si O Si O O Si Si Si O Si O O O Si Si O O O O Si Si O O O O Si O O O O O Si O Si Si O Si O O O O Si O O O O O O O O Si O Si Si Si O O Si O O O O O Hf O O O O O O Hf Hf Hf Hf O Hf Hf O O O O O O O Hf O Hf O O O O O O Hf O Hf Hf O O Hf O Hf O O O O O Hf Hf Hf O O Hf O O O Hf O O O Hf Hf O O Hf O O O O Hf Hf O O O La Sc Sc O La O O O O O Sc La O O Sc O O O La", "tags": "10011100110111100111001010010100011010000001010000110001011001111111010121122121211112211111222221211221122211222122111111112222111221221211222211111111111111111111", "positions_angstrom": [[7.875, 5.184, 10.68], [4.109, 6.675, 7.347], [1.584, 4.051, 7.871], [9.113, 3.304, 9.595], [5.594, 5.673, 11.554], [1.666, 5.497, 10.493], [2.352, 7.379, 5.594], [8.678, 5.124, 7.488], [3.668, 1.712, 10.16], [9.623, 3.361, 12.011], [1.629, 8.667, 6.315], [8.48, 2.472, 12.896], [2.172, 6.922, 9.926], [1.973, 8.468, 9.504], [6.921, 9.582, 12.672], [1.655, 8.47, 7.941], [7.398, 9.168, 8.404], [1.673, 0.145, 13.336], [7.077, 0.073, 11.413], [5.174, 7.026, 16.388], [3.836, 0.393, 6.172], [2.869, 3.189, 7.403], [2.091, 10.471, 14.83], [0.127, 3.354, 7.706], [3.418, 4.442, 12.892], [7.943, 5.652, 6.124], [7.91, 9.407, 5.304], [0.72, 8.905, 10.519], [6.96, 10.434, 7.484], [3.202, 9.519, 9.693], [5.672, 6.67, 7.767], [6.789, 10.482, 5.863], [5.194, 10.15, 5.622], [1.507, 0.887, 9.086], [2.67, 5.191, 11.675], [5.534, 3.272, 6.529], [0.925, 8.707, 12.164], [0.074, 8.82, 5.827], [6.182, 8.06, 8.463], [6.534, 6.389, 6.436], [7.602, 4.289, 5.251], [2.514, 9.981, 5.92], [3.943, 3.288, 6.173], [3.752, 0.456, 17.642], [9.007, 8.393, 6.03], [7.003, 8.927, 14.204], [3.984, 0.674, 7.778], [2.973, 6.073, 6.341], [8.116, 2.613, 7.154], [3.692, 1.853, 5.419], [7.331, 3.488, 13.254], [1.826, 4.27, 9.451], [9.042, 3.619, 8.002], [3.614, 4.779, 5.519], [7.008, 1.477, 5.218], [4.404, 5.307, 13.853], [8.846, 6.849, 5.477], [0.031, 5.453, 10.747], [6.704, 4.96, 15.419], [8.65, 8.45, 7.628], [5.913, 5.393, 8.735], [3.098, 0.584, 9.142], [5.737, 0.968, 11.351], [9.279, 4.433, 10.801], [4.872, 2.319, 11.056], [6.244, 4.952, 10.31], [0.141, 10.062, 12.777], [5.862, 3.351, 10.276], [7.038, 2.917, 5.988], [7.544, 9.814, 9.972], [1.665, 5.462, 7.093], [4.179, 3.092, 12.319], [0.459, 5.963, 23.775], [1.485, 1.69, 12.855], [3.02, 4.409, 19.534], [8.099, 7.705, 21.766], [5.378, 0.709, 21.962], [2.399, 9.472, 12.43], [8.143, 2.453, 23.721], [2.358, 2.632, 15.908], [0.453, 2.464, 23.78], [5.332, 9.028, 17.211], [2.989, 7.752, 19.617], [0.077, 5.784, 18.153], [6.712, 6.101, 17.187], [0.452, 9.466, 23.782], [6.851, 4.204, 23.348], [8.227, 7.556, 19.609], [6.302, 0.113, 18.392], [7.53, 1.951, 16.206], [9.893, 7.711, 18.464], [10.492, 2.012, 16.373], [8.099, 4.202, 21.763], [8.143, 9.45, 23.727], [5.378, 4.209, 21.958], [1.601, 7.715, 23.353], [0.128, 0.711, 21.964], [3.019, 0.472, 19.593], [2.849, 7.72, 21.766], [1.223, 3.896, 18.725], [9.979, 4.38, 14.96], [8.099, 0.701, 21.768], [5.378, 7.712, 21.96], [9.292, 2.427, 20.117], [9.007, 0.635, 15.93], [0.126, 7.714, 21.966], [4.263, 2.46, 22.247], [6.849, 7.705, 23.351], [9.281, 4.074, 18.0], [6.92, 5.985, 19.376], [1.599, 0.714, 23.356], [8.148, 5.949, 23.721], [9.514, 2.458, 22.25], [6.714, 2.488, 19.693], [5.702, 2.457, 23.775], [2.894, 9.466, 23.726], [4.098, 6.021, 20.174], [0.061, 9.772, 16.554], [7.848, 4.188, 19.571], [7.71, 0.747, 19.636], [10.415, 2.438, 18.426], [1.741, 6.217, 19.24], [4.212, 9.458, 20.173], [0.822, 2.995, 14.612], [2.85, 4.212, 21.762], [2.899, 5.964, 23.716], [2.897, 2.467, 23.724], [9.516, 5.958, 22.249], [8.931, 9.502, 20.093], [3.598, 8.228, 17.823], [3.74, 2.426, 19.948], [9.512, 9.461, 22.253], [6.848, 0.704, 23.353], [6.973, 8.101, 18.032], [5.706, 5.958, 23.772], [4.266, 5.961, 22.244], [9.349, 5.82, 20.082], [0.128, 4.209, 21.964], [1.651, 9.304, 19.671], [5.868, 9.422, 15.285], [1.604, 4.212, 23.351], [4.262, 9.461, 22.251], [5.701, 9.457, 23.779], [2.849, 0.718, 21.769], [3.987, 4.378, 17.81], [0.194, 1.228, 10.804], [2.005, 0.829, 16.568], [10.493, 9.624, 18.556], [9.363, 1.794, 14.091], [9.927, 7.437, 15.162], [1.049, 6.3, 16.49], [8.259, 1.211, 11.765], [1.298, 1.0, 18.593], [0.541, 7.427, 12.986], [9.06, 0.735, 18.121], [8.284, 3.904, 15.966], [3.271, 5.617, 16.006], [8.41, 9.476, 14.884], [8.687, 6.187, 16.734], [6.391, 5.481, 13.49], [2.174, 4.283, 13.924], [7.226, 7.328, 14.01], [6.844, 4.137, 17.752], [5.44, 2.328, 17.574]]}, "structure_after_r2SCAN": {"cell_angstrom": [10.5, 10.5, 29.0], "elements": "O O Si O O Si O O O O Si Si O Si O O Si Si Si O Si O O O Si Si O O O O Si Si O O O O Si O O O O O Si O Si Si O Si O O O O Si O O O O O O O O Si O Si Si Si O O Si O O O O O Hf O O O O O O Hf Hf Hf Hf O Hf Hf O O O O O O O Hf O Hf O O O O O O Hf O Hf Hf O O Hf O Hf O O O O O Hf Hf Hf O O Hf O O O Hf O O O Hf Hf O O Hf O O O O Hf Hf O O O La Sc Sc O La O O O O O Sc La O O Sc O O O La", "tags": "10011100110111100111001010010100011010000001010000110001011001111111010121122121211112211111222221211221122211222122111111112222111221221211222211111111111111111111", "positions_angstrom": [[7.82, 5.138, 10.698], [4.109, 6.675, 7.347], [1.584, 4.051, 7.871], [9.059, 3.281, 9.579], [5.488, 5.632, 11.498], [1.618, 5.493, 10.497], [2.352, 7.379, 5.594], [8.678, 5.124, 7.488], [3.593, 1.736, 10.109], [9.578, 3.292, 11.976], [1.629, 8.667, 6.315], [8.417, 2.385, 12.816], [2.121, 6.945, 9.985], [1.903, 8.474, 9.509], [6.781, 9.5, 12.562], [1.655, 8.47, 7.941], [7.398, 9.168, 8.404], [1.509, -0.051, 13.144], [6.996, 0.029, 11.353], [5.172, 6.857, 16.145], [3.836, 0.393, 6.172], [2.869, 3.189, 7.403], [1.871, 10.179, 14.632], [0.127, 3.354, 7.706], [3.328, 4.349, 12.879], [7.943, 5.652, 6.124], [7.91, 9.407, 5.304], [0.513, 8.861, 10.344], [6.96, 10.434, 7.484], [3.105, 9.554, 9.713], [5.672, 6.67, 7.767], [6.789, 10.482, 5.863], [5.194, 10.15, 5.622], [1.455, 0.901, 8.979], [2.575, 5.154, 11.701], [5.534, 3.272, 6.529], [0.625, 8.578, 11.992], [0.074, 8.82, 5.827], [6.182, 8.06, 8.463], [6.534, 6.389, 6.436], [7.602, 4.289, 5.251], [2.514, 9.981, 5.92], [3.943, 3.288, 6.173], [3.673, 0.017, 17.434], [9.007, 8.393, 6.03], [6.865, 8.789, 14.06], [3.984, 0.674, 7.778], [2.973, 6.073, 6.341], [8.116, 2.613, 7.154], [3.692, 1.853, 5.419], [7.252, 3.38, 13.156], [1.848, 4.3, 9.433], [9.042, 3.619, 8.002], [3.614, 4.779, 5.519], [7.008, 1.477, 5.218], [4.296, 5.235, 13.822], [8.846, 6.849, 5.477], [-0.021, 5.4, 10.692], [6.636, 4.781, 15.273], [8.65, 8.45, 7.628], [5.913, 5.393, 8.735], [3.039, 0.596, 9.11], [5.66, 0.921, 11.26], [9.227, 4.395, 10.802], [4.818, 2.294, 11.002], [6.196, 4.915, 10.296], [-0.061, 9.98, 12.591], [5.82, 3.316, 10.227], [7.038, 2.917, 5.988], [7.556, 9.798, 9.94], [1.665, 5.462, 7.093], [4.137, 3.043, 12.28], [0.335, 5.594, 23.552], [1.42, 1.506, 12.68], [2.913, 4.068, 19.292], [7.975, 7.335, 21.543], [5.254, 0.34, 21.738], [2.155, 9.209, 12.27], [8.019, 2.083, 23.497], [2.348, 2.25, 15.744], [0.329, 2.094, 23.557], [5.191, 8.777, 17.054], [2.871, 7.385, 19.408], [-0.067, 5.448, 17.922], [6.581, 5.832, 17.064], [0.328, 9.097, 23.558], [6.727, 3.835, 23.124], [8.134, 7.222, 19.406], [6.208, -0.168, 18.16], [7.426, 1.695, 16.026], [9.828, 7.387, 18.317], [10.481, 1.666, 16.215], [7.975, 3.832, 21.539], [8.019, 9.08, 23.503], [5.254, 3.84, 21.734], [1.477, 7.345, 23.129], [0.004, 0.342, 21.741], [2.922, 0.108, 19.387], [2.725, 7.351, 21.542], [1.122, 3.566, 18.481], [9.943, 4.107, 14.96], [7.975, 0.332, 21.545], [5.254, 7.343, 21.736], [9.178, 2.072, 19.912], [8.914, 0.407, 15.769], [0.002, 7.344, 21.742], [4.139, 2.09, 22.024], [6.725, 7.335, 23.128], [9.162, 3.702, 17.792], [6.81, 5.653, 19.227], [1.475, 0.345, 23.132], [8.024, 5.579, 23.498], [9.39, 2.089, 22.026], [6.605, 2.156, 19.469], [5.578, 2.088, 23.552], [2.77, 9.096, 23.502], [3.982, 5.669, 19.959], [-0.096, 9.416, 16.362], [7.734, 3.849, 19.36], [7.607, 0.427, 19.422], [10.329, 2.109, 18.244], [1.654, 5.862, 18.966], [4.125, 9.078, 19.929], [0.785, 2.751, 14.526], [2.726, 3.843, 21.538], [2.776, 5.595, 23.493], [2.773, 2.098, 23.5], [9.392, 5.589, 22.026], [8.816, 9.17, 19.878], [3.459, 7.782, 17.573], [3.631, 2.074, 19.688], [9.388, 9.092, 22.029], [6.724, 0.335, 23.129], [6.831, 7.817, 17.913], [5.582, 5.588, 23.548], [4.142, 5.592, 22.02], [9.251, 5.451, 19.855], [0.004, 3.84, 21.74], [1.562, 8.952, 19.462], [5.735, 9.266, 15.145], [1.48, 3.842, 23.127], [4.138, 9.092, 22.027], [5.577, 9.088, 23.555], [2.725, 0.349, 21.545], [3.904, 4.143, 17.589], [0.065, 1.155, 10.659], [1.918, 0.491, 16.39], [10.386, 9.297, 18.369], [9.286, 1.651, 13.977], [9.762, 7.29, 15.07], [0.883, 6.136, 16.302], [8.172, 1.159, 11.679], [1.21, 0.656, 18.413], [0.174, 7.316, 12.794], [8.957, 0.426, 17.911], [8.162, 3.654, 15.818], [3.162, 5.656, 15.957], [8.282, 9.312, 14.71], [8.564, 5.901, 16.691], [6.27, 5.388, 13.416], [2.095, 4.096, 13.889], [7.12, 7.203, 13.856], [6.722, 3.841, 17.55], [5.306, 2.033, 17.346]]}, "run_times": ["melt and quench of 2 cells with the learned potential PET-MAD, 64 runs (164 atoms): 2,180 to 5,998 s each on 4 vCPUs (AMD EPYC, Intel Xeon).", "r²SCAN relaxation, 128 runs (164 atoms): 141 to 934 s each on 16 vCPUs (AMD EPYC, Intel Xeon).", "HSE06 single point, 4 runs (164 atoms): 595 to 769 s each on 16 vCPUs (AMD EPYC, Intel Xeon)."]}